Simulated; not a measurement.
{"formula": "LiSr2B5O10", "space_group": "P2_1/m", "property": "refractive index and optical absorption", "method": {"name": "r²SCAN by independent particles, moved to HSE06's gap, without excitons, local fields, phonons or spin–orbit coupling", "program": "dft", "known_error": "In our tests on 54 crystals with direct gaps over 1.2 eV, it missed the refractive index measured below the gap by 3% on average, while Abbe numbers were about a quarter too high, and absorption near the edge was often only half the measured."}, "notes": ["The onsets share the error of HSE06's gap. In our tests on 19 crystals other than halides to which it gave over 6 eV, HSE06 missed the measured gap, mostly an edge of absorption, by 0.65 eV on average, and was usually too narrow.", "The remaining notes are on the crystal's structure and ground state.", "The gap in r²SCAN is typically 20 to 30% too narrow, by our tests."], "structure": {"cell": {"a": 4.376, "b": 14.191, "c": 6.366, "beta": 103.09}, "sites": [["Li", "2e", 0.0039, 0.25, 0.462], ["Sr", "4f", 0.3336, 0.0823, 0.192], ["B", "2e", 0.7961, 0.25, 0.0016], ["B", "4f", 0.0513, 0.0758, 0.6746], ["B", "4f", 0.4376, 0.6616, 0.3273], ["O", "2e", 0.0385, 0.25, 0.173], ["O", "2e", 0.634, 0.25, 0.5762], ["O", "4f", 0.1734, 0.0092, 0.8164], ["O", "4f", 0.2235, 0.1429, 0.5944], ["O", "4f", 0.2754, 0.5818, 0.4046], ["O", "4f", 0.3377, 0.666, 0.0897]], "relaxed_in": "r²SCAN", "starting_structure": "a guess, made by putting other elements into another crystal's structure, and relaxing or resizing it with learned potentials"}, "values": {"refractive_index_at_long_wavelengths": 1.63, "electronic_permittivity": 2.66, "refractive_index_at_589_nm": 1.64, "refractive_index_at_589_nm_by_polarisation": {"at 31° from c": 1.62, "along b": 1.64, "at 44° from a": 1.66}, "birefringence_at_long_wavelengths": 0.037, "birefringence_at_589_nm": 0.038, "abbe_number": 78, "onset_of_direct_absorption_at_1_per_μm_eV": 7.61, "onset_above_band_gap_eV": 0.59, "onset_of_direct_absorption_at_10_per_μm_eV": 8.28, "direct_absorption_at_589_nm_per_μm": 0, "efficiency_of_an_ideal_solar_cell_0.5_μm_thick_by_direct_absorption_percent": 0.0}, "ground_state": {"method": "r²SCAN", "program": "dft", "energy_above_hull_meV_per_atom": 3, "magnetic_order": "none"}, "notes_on_the_results": {"notes": ["Every transition is moved up by 1.17 eV, which makes the least direct gap 7.21 eV, as in HSE06. The band gap in HSE06 is 7.01 eV, and without phonons nothing is absorbed between the two.", "The transition across r²SCAN's least direct gap, at Γ, is weak: its Kane energy 2|p|²/m is 0.03 eV, as a mean over polarisations. The first transition at that point whose mean Kane energy is 1 eV or more lies 0.57 eV higher.", "Direct absorption that is under 1 per μm, but can still matter in a thick piece, begins at the least direct gap of 7.21 eV.", "Some polarisation reaches 1 per μm at 7.40 eV, and at 7.70 eV all of them do, a spread of 0.30 eV. The first polarisation lies nearly perpendicular to the bc plane and the last at 12° from c, 74° apart.", "Up to 14 eV, the mean ε₂, smoothed by 0.1 eV, has a peak of 3.0 at 10.7 eV."]}, "run_times": {"this_property": ["HSE06 single point with band energies (36 atoms, 18 k-points, bands at 8 k-points): 20 s on 16 vCPUs (AMD EPYC).", "r²SCAN single point with independent-particle optics (36 atoms, 56 k-points, 215 bands, k·p interpolation between the k-points): 50 s on 16 vCPUs (Intel Xeon).", "r²SCAN single point with independent-particle optics (36 atoms, 56 k-points, 1 k-point for the optics, 85 empty bands): 36 s on 16 vCPUs (Intel Xeon).", "Together these used 28 vCPU-minutes."]}}